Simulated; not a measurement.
{"formula": "Sc2Hf3TiN6", "space_group": "C2/m", "property": "relaxed structure and formation energy", "method": {"name": "r²SCAN", "program": "dft", "known_error": "On compounds other than oxides and halides in our tests, it missed measured formation enthalpies by 0.06 eV per atom and volumes by 1.6% on average. Its competing phases and elements may have used any of our builds. Put on one zero, their energies agreed within 0.13 meV per atom in nine of ten, but about one magnetic run in fifty ended in another state."}, "notes": ["A learned potential took the relaxation's first steps, and DFT finished it. No distortion of lower symmetry was looked for, except any that an order of spins or orbitals brings, so the crystal may be unstable against one.", "The values with spin–orbit coupling rest on a further run, with no atom moved. All the others leave it out.", "The hull is built from a list of measured and predicted phases of these elements, in the same method. Most of those were relaxed by a learned potential and then loosely by DFT, which in a few left the potential's cell as it was.", "In our tests the cohesive energies of 22 transition metals missed by 0.4 eV per atom on average, and a compound carries its elements' errors in proportion.", "The states at the Fermi level are averaged over about 0.1 eV.", "A label such as Hf1 counts that element's sites, in the structure's order.", "The formation energy is relative to hcp Sc (ferromagnetic in r²SCAN, unlike the real metal; the moments lower that metal by about 40 meV per Sc atom), hcp Hf, ω-Ti (lower in r²SCAN than its usual form) and N₂ molecules.", "Our list of phases has no other structure of this formula, so none was compared."], "values": {"formation_energy_eV_per_atom": -2.029, "energy_above_hull_meV_per_atom": 21, "cohesive_energy_eV_per_atom": 7.08, "band_gap_eV": 0.0, "states_at_fermi_level_per_eV_per_atom": 0.27, "unenhanced_sommerfeld_coefficient_mJ_per_K2_per_mol_of_atoms": 0.63, "density_g_per_cm3": 9.36, "volume_Å3_per_atom": 11.19, "magnetic_order": "none", "formation_energy_with_spin_orbit_eV_per_atom": -2.027, "band_gap_with_spin_orbit_eV": 0.0, "states_at_fermi_level_with_spin_orbit_per_eV_per_atom": 0.27, "dimensions_of_bonding": 3, "is_polar": false, "nearest_neighbours_Å": {"Hf–N": 2.21, "Sc–N": 2.23, "Ti–N": 2.23}, "neighbours": {"Sc": "6 N (3 at 2.23, 2 at 2.26 and 1 at 2.27 Å), 6 Hf at 3.12 to 3.20 Å, 2 Ti at 3.15 Å and 4 Sc (2 at 3.17 and 2 at 3.21 Å) [ScN₆ octahedron]", "Hf1 and Hf2": "6 N at 2.21 to 2.27 Å, 4 Sc at 3.12 to 3.20 Å, 2 Ti at 3.13 to 3.16 Å and 6 Hf at 3.16 to 3.18 Å [HfN₆ octahedron]", "Ti": "6 N at 2.23 Å, 6 Hf (4 at 3.13 and 2 at 3.16 Å), 4 Sc at 3.15 Å and 2 Ti at 3.17 Å [TiN₆ octahedron]", "N1": "3 Hf (1 at 2.22 and 2 at 2.24 Å) and 3 Sc (2 at 2.26 and 1 at 2.27 Å)", "N2": "3 Hf (2 at 2.21 and 1 at 2.27 Å), 2 Sc at 2.23 Å and 1 Ti at 2.23 Å", "N3": "3 Hf (1 at 2.21 and 2 at 2.24 Å), 1 Sc at 2.23 Å and 2 Ti at 2.23 Å"}, "lowest_mixture_of_other_formulas": [{"formula": "ScHfN2", "space_group": "R-3m", "share_of_atoms": 0.667, "formation_energy_eV_per_atom": -2.111, "structure_is_from": "Alexandria"}, {"formula": "HfN", "space_group": "P6_3/mmc", "share_of_atoms": 0.167, "formation_energy_eV_per_atom": -1.918, "structure_is_from": "OQMD"}, {"formula": "TiN", "space_group": "Fm-3m", "share_of_atoms": 0.167, "formation_energy_eV_per_atom": -1.943, "structure_is_from": "the Materials Project"}], "energy_above_that_mixture_meV_per_atom": 21}, "structure": {"cell": {"a": 13.783, "b": 3.166, "c": 6.318, "beta": 103.02}, "sites": [["Sc", "4i", 0.3349, 0, 0.1699], ["Hf", "2a", 0, 0, 0], ["Hf", "4i", 0.3351, 0, 0.6638], ["Ti", "2c", 0, 0, 0.5], ["N", "4i", 0.1656, 0, 0.0865], ["N", "4i", 0.1663, 0, 0.582], ["N", "4i", 0.4994, 0, 0.7483]], "relaxed_in": "r²SCAN", "before_relaxation": {"source": "a calculated one from the Alexandria database", "space_group": "C2/m", "cell": {"a": 13.85, "b": 3.174, "c": 6.334, "beta": 102.96}, "sites": [["Sc", "4i", 0.3348, 0, 0.1699], ["Hf", "2a", 0, 0, 0], ["Hf", "4i", 0.3347, 0, 0.6636], ["Ti", "2c", 0, 0, 0.5], ["N", "4i", 0.1653, 0, 0.0867], ["N", "4i", 0.1665, 0, 0.5819], ["N", "4i", 0.4992, 0, 0.7485]]}}, "notes_on_the_results": {"notes": ["Through its 6 N, Sc shares edges with 4 Sc, 6 Hf and 2 Ti, and corners with 6 Hf. Through its 6 N, Hf1 shares edges with 4 Sc, 6 Hf and 2 Ti, and corners with 2 Sc and 4 Ti. Through its 6 N, Hf2 shares edges with 4 Sc, 6 Hf and 2 Ti, and corners with 5 Sc and 1 Ti. Through its 6 N, Ti shares edges with 4 Sc, 6 Hf and 2 Ti, and corners with 6 Hf.", "The HfN in the mixture lies 39 meV per atom below a measured form, which is in space group Fm-3m (COD 1539063).", "No lower state came from starting with parallel or opposed spins. The first, coarse run had moments, which died in the relaxation."]}, "run_times": {"relaxation_and_ground_state": ["The learned potential PET-MAD, first guess at the structure, which DFT may not use (12 atoms): 13 s on 4 vCPUs (AMD EPYC).", "r²SCAN single point, 4 runs (12 atoms): from 14 s (288 k-points, light settings) to 17 s (270 k-points, light settings) on 4 vCPUs (AMD EPYC), summing to 61 s.", "r²SCAN single point, 8 runs: from 10 s (12 atoms, 270 k-points, spin-polarised, light settings) to 46 s (24 atoms, 144 k-points, spin-polarised, light settings) on 16 vCPUs (AMD EPYC), summing to 2.9 min.", "r²SCAN relaxation, 3 runs (12 atoms): from 19 s (756 k-points, 4 steps) to 23 s (288 k-points, spin-polarised, 5 steps) on 16 vCPUs (AMD EPYC), summing to 64 s.", "r²SCAN single point with band energies (12 atoms, 405 k-points, bands at 477 k-points): 22 s on 16 vCPUs (AMD EPYC).", "r²SCAN single point with density of states (12 atoms, 162 k-points, 1,296-point k-mesh for the density of states): 12 s on 16 vCPUs (AMD EPYC).", "r²SCAN+SOC single point with density of states (12 atoms, 162 k-points, 1,296-point k-mesh for the density of states): 45 s on 16 vCPUs (AMD EPYC).", "Together these used 89 vCPU-minutes."]}}